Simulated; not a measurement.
{"formula": "Co7P4", "space_group": "P-6m2", "property": "magnetic ground state among collinear orders", "method": {"name": "r²SCAN", "program": "dft", "known_error": "On metals of V to Ni other than oxides and halides in our tests, it told rightly whether a magnet has a net moment or is an antiferromagnet in 82 of 96, made strong magnets' net moments 14% too large on average, and gave moments to 13 of 22 that have no magnetic order. Its competing phases and elements may have used any of our builds. Put on one zero, their energies agreed within 0.13 meV per atom in nine of ten, but about one magnetic run in fifty ended in another state."}, "notes": ["The moments are spins alone, and a site's is that within a sphere whose radius is about 0.4 of its atom's shortest bond.", "A label such as Co1 counts that element's sites, in the structure's order.", "r²SCAN puts the magnetic metals Cr, Fe and Co too low in energy beside many of their compounds, so one that has been made can seem unstable, most of all where that element is among its competing phases.", "Plain r²SCAN's moments in the antiferromagnetic metals that we tested were about right where the measured ones are large, but 1 to 2 μB too high where those are about 2 μB or less. Plain r²SCAN also gives moments, small or large, to many metals that have no magnetic order."], "caution": "Some of these results are doubtful; see the notes after them.", "values": {"magnetic_order": "antiferromagnetic", "kind_of_order_is_decided_in_this_method": true, "net_moment_μB_per_formula_unit": 0.0, "site_moments_μB": {"Co1": [1.82, -1.82], "Co2": [0.67, -0.67, 0.51, -0.51]}, "list_of_orders_from_another_structure_or_filling": [{"order": "the ground state's order (spins opposed in all of the Co1–Co1 pairs at 3.23 Å, all of the Co2–Co2 pairs at 3.23 Å and 1/3 of the Co1–Co2 pairs at 3.28 Å)", "energy_meV_per_magnetic_atom": -53}, {"order": "spins opposed in half of the Co1–Co1 pairs at 3.23 Å, half of the Co2–Co2 pairs at 3.23 Å and 2/3 of the Co1–Co2 pairs at 3.28 Å", "energy_meV_per_magnetic_atom": -43}, {"order": "spins opposed in none of the Co1–Co1 pairs at 3.23 Å, none of the Co2–Co2 pairs at 3.23 Å and 2/3 of the Co1–Co2 pairs at 3.28 Å", "energy_meV_per_magnetic_atom": -24}, {"order": "parallel spins (0.2 to 1.7 μB on Co)", "energy_meV_per_magnetic_atom": 0}]}, "structure": {"cell": {"a": 6.505, "c": 3.256}, "sites": [["Co", "1a", 0, 0, 0], ["Co", "3j", 0.5362, 0.4638, 0], ["Co", "3k", 0.1973, 0.8027, 0.5], ["P", "1c", "1/3", "2/3", 0], ["P", "3k", 0.8195, 0.1805, 0.5]], "relaxed_in": "r²SCAN", "starting_structure": "a calculated one from the Alexandria database"}, "ground_state": {"method": "r²SCAN", "program": "dft", "energy_above_hull_meV_per_atom": 69}, "notes_on_the_results": {"notes": ["By their coarse meshes of k-points, the list's energies can be several meV off.", "The runs in the list of orders had another structure, spin state or filling of the orbitals than the ground state, so their energies don't measure the coupling of its spins.", "Spins are parallel out to 2.55 Å, and opposed in all of the Co1–Co1 pairs at 3.26 Å and in all of the Co2–Co2 pairs at 3.26 Å. The spins form (101) layers 1.2 to 1.6 Å apart, two up and two down.", "This is the lowest state found from seven collinear starts. The list's distances and energies, per magnetic atom, are from rougher runs with fewer k-points, on the structure to which parallel spins first relaxed. With the two compared states relaxed and with the full k-points, this state lies 23 meV per magnetic atom below the state whose large Co spins are parallel. The list leaves out further states, from +7.3 up. The atoms that count as magnetic here are 4/7 of the Co.", "Parallel spins gain 35 meV per magnetic atom by a distortion that changes the crystal's symmetry, to which an opposed order led, and the comparison allows for that.", "In its magnetic order, a distortion strains the crystal by up to 0.7% and shifts atoms by up to 0.04 Å, which is averaged out in the structure that is given."]}}